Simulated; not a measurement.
{"formula": "Sr2Ag2In", "space_group": "P4/mbm", "property": "relaxed structure and formation energy", "method": {"name": "r²SCAN", "program": "dft", "known_error": "On alloys and other crystals with few anions or none in our tests, it missed measured formation enthalpies by 0.05 eV per atom and volumes by 1.5% on average. Its competing phases and elements may have used any of our builds. Put on one zero, their energies agreed within 0.13 meV per atom in nine of ten, but about one magnetic run in fifty ended in another state."}, "notes": ["A learned potential took the relaxation's first steps, and DFT finished it. No distortion of lower symmetry was looked for, except any that an order of spins or orbitals brings, so the crystal may be unstable against one.", "The hull is built from a list of measured and predicted phases of these elements, in the same method. Most of those were relaxed by a learned potential and then loosely by DFT, which in a few left the potential's cell as it was.", "In our tests the cohesive energies of 22 transition metals missed by 0.4 eV per atom on average, and a compound carries its elements' errors in proportion.", "The states at the Fermi level are averaged over about 0.1 eV.", "The formation energy is relative to fcc Sr (ferromagnetic in r²SCAN, unlike the real metal; the moments lower that metal by about 8 meV per Sr atom), fcc Ag and tetragonal In."], "caution": "Some of these results are doubtful; see the notes after them.", "structure": {"cell": {"a": 8.163, "c": 4.327}, "sites": [["Sr", "4g", 0.1819, 0.6819, 0], ["Ag", "4h", 0.3798, 0.8798, 0.5], ["In", "2b", 0, 0, 0.5]], "relaxed_in": "r²SCAN", "before_relaxation": {"source": "a calculated one from the Alexandria database", "space_group": "P4/mbm", "cell": {"a": 8.271, "c": 4.325}, "sites": [["Sr", "4g", 0.1798, 0.6798, 0], ["Ag", "4h", 0.3784, 0.8784, 0.5], ["In", "2b", 0, 0, 0.5]]}}, "values": {"formation_energy_eV_per_atom": -0.345, "energy_above_hull_meV_per_atom": 53, "cohesive_energy_eV_per_atom": 2.69, "band_gap_eV": 0.0, "states_at_fermi_level_per_eV_per_atom": 0.55, "unenhanced_sommerfeld_coefficient_mJ_per_K2_per_mol_of_atoms": 1.3, "density_g_per_cm3": 5.83, "volume_Å3_per_atom": 28.83, "magnetic_order": "none", "dimensions_of_bonding": 3, "is_polar": false, "nearest_neighbours_Å": {"Ag–Ag": 2.78, "Sr–Ag": 3.15, "Ag–In": 3.25}, "neighbours": {"Sr": "6 Ag (2 at 3.15 and 4 at 3.32 Å) and 4 In at 3.69 Å", "Ag": "1 Ag at 2.78 Å, 6 Sr (2 at 3.15 and 4 at 3.32 Å) and 2 In at 3.25 Å", "In": "4 Ag at 3.25 Å and 8 Sr at 3.69 Å [distorted cuboctahedron]"}, "lowest_mixture_of_other_formulas": [{"formula": "SrAg2", "space_group": "Imma", "share_of_atoms": 0.6, "formation_energy_eV_per_atom": -0.287, "structure_is_from": "the Materials Project"}, {"formula": "SrIn", "space_group": "Fdd2", "share_of_atoms": 0.4, "formation_energy_eV_per_atom": -0.564, "structure_is_from": "the Materials Project"}], "energy_above_that_mixture_meV_per_atom": 53}, "notes_on_the_results": {"notes": ["Another structure of this formula, one built by analogy with a form of Li₂Sr₂In, in space group C2/c, lies 52 meV per atom below the crystal. That structure has a formation energy of −0.396 eV per atom and 28.4 Å³ per atom, and is listed with 10 atoms in its primitive cell. On its own mesh of k-points, that structure's gap is zero in r²SCAN.", "No lower state came from starting with parallel spins."]}, "run_times": {"relaxation_and_ground_state": ["The learned potential PET-MAD, first guess at the structure, which DFT may not use (10 atoms): 12 s on 4 vCPUs (AMD EPYC).", "r²SCAN single point, 5 runs (10 atoms): from 17 s (108 k-points, light settings) to 32 s (108 k-points, spin-polarised, light settings) on 4 vCPUs (Intel Xeon), summing to 2.4 min.", "r²SCAN relaxation, 2 runs (10 atoms): 12 s (160 k-points, 5 steps) and 14 s (300 k-points, 4 steps) on 16 vCPUs (Intel Xeon).", "r²SCAN single point with band energies (10 atoms, 160 k-points, bands at 103 k-points): 16 s on 16 vCPUs (Intel Xeon).", "Together these used 22 vCPU-minutes."]}}